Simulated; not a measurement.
{"formula": "MnCr2Se4", "space_group": "Fd-3m", "property": "effective masses", "method": {"name": "r²SCAN without spin–orbit coupling or phonons, as the bare bands' conductivity masses, averaged over each edge's carriers at 300 K", "program": "The DFT code and BoltzTraP2 26.3.1", "known_error": "We have no test on magnets, whose masses depend strongly on the functional."}, "notes": ["The distance to the next band is the least at one k-point, among the states within 0.1 eV of the edge.", "A density-of-states mass is that of one band with both spins which would hold as many carriers.", "Spin–orbit coupling splits a degenerate valence top, and in our tests on nine cubic crystals made the holes' density-of-states mass 1.8 times lighter.", "The moments are held in their order, which a real crystal may have lost at 300 K. Another order, even of nearly the same energy, can halve or double a heavy mass.", "Coordinates of k are in the reciprocal axes of the conventional cell.", "The remaining notes are on the crystal's structure and ground state.", "r²SCAN can choose the wrong magnetic order, or give one to a crystal that really has none."], "caution": "Some of these results are doubtful; see the notes after them.", "structure": {"origin_choice": 2, "cell": {"a": 10.66}, "sites": [["Mn", "8a", 0.125, 0.125, 0.125], ["Cr", "16d", 0.5, 0.5, 0.5], ["Se", "32e", 0.2608, 0.2608, 0.2608]], "relaxed_in": "r²SCAN", "starting_structure": "a calculated one from the Alexandria database"}, "values": {"electron_mass_mₑ": 0.6, "electron_density_of_states_mass_mₑ": 1.1, "effective_density_of_conduction_states_at_300_K_per_cm3": 2.9e+19, "conduction_bottom_at": "near k = (0.9, 0, 0)", "distance_to_the_next_conduction_band_of_its_spin_eV": 0.0, "distance_to_the_conduction_bottom_of_the_other_spin_eV": 0.52, "hole_mass_mₑ": 1.6, "hole_density_of_states_mass_mₑ": 2.1, "effective_density_of_valence_states_at_300_K_per_cm3": 7.7e+19, "valence_top_at": "Γ", "distance_to_the_next_valence_band_of_its_spin_eV": 0.0, "distance_to_the_valence_top_of_the_other_spin_eV": 1.05}, "ground_state": {"method": "r²SCAN", "program": "dft", "energy_above_hull_meV_per_atom": 0, "magnetic_order": "ferromagnetic"}, "notes_on_the_results": {"notes": ["Three bands of one spin meet at the valence top, to within 5 meV.", "The gap of these bands, 0.60 eV, is well under HSE06's, 1.07, but HSE06 can overstate the gaps of such compounds, so either may be the nearer.", "The remaining notes are on the crystal's structure and ground state.", "The gap depends on the magnetic order: on the k-points of the final runs in r²SCAN, an order with opposed spins at +12.5 meV per Mn or Cr atom has a gap about 0.5 eV wider than the given order's.", "Without a U, the gap in r²SCAN of a compound with moments on an open d shell can be several times too narrow."]}, "run_times": {"this_property": ["r²SCAN single point with band energies, 6 runs (14 atoms, 5×5×5 k-mesh, spin-polarised): from 8 s (bands at 16 k-points) to 51 s (bands at 320 k-points) on 16 vCPUs (AMD EPYC), summing to 2.5 min.", "r²SCAN single point with band energies (14 atoms, 5×5×5 k-mesh, bands at 1 k-point, spin-polarised): 17 s on 4 vCPUs (AMD EPYC).", "BoltzTraP2, band interpolation and Boltzmann transport (14 atoms, 7 bands, 250 irreducible k-points): 7 s on 4 vCPUs (AMD EPYC).", "Together these used 42 vCPU-minutes."]}}